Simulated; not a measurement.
{"step": "CH2C(CH)CH2* → CH2C(C)CH2* + H*", "face": "Ru(10-15)", "about": "Part of a network of reactions for the thermal atomic layer deposition of Ru on itself. The slab was cut from the crystal at rev-vdW-DF2's lattice (a = 2.711, c = 4.276 Å), and is 7.2 Å thick, with its lowest 50% of atoms held. It has narrow (0001) terraces, between steps of both close-packed sorts. In rev-vdW-DF2's tests of this slab with Cl, CO and an adatom, a finer k-mesh than the energies' moved an energy of adsorption by up to 0.01 eV (0.6%), a wider cell (where the site was the same) by 0.01 eV (0.6%), and more held layers by 0.13 eV (7.0%), where the percentages are of those energies' mean size.", "method": "Plane-wave PAW DFT in our DFT code. rev-vdW-DF2 made the structures and vibrations, from starts that learned potentials proposed, and r²SCAN+rVV10, optB88-vdW and RPBE are single points on those structures. optB88-vdW is close kin to rev-vdW-DF2, so their agreement shows little, and RPBE has no dispersion, so it binds large fragments too weakly. A star marks what is adsorbed. Each fragment is alone in its cell on a clean face, where a film that grows is crowded and rough. Energies are electronic, with no zero-point energy unless they say so. The slab is Ru80, with its lowest 40 atoms held, in a cell of 1.35 nm² by 22.5 Å, with a dipole correction. Its k-mesh is 2×2 shifted for structures and 3×3 for energies, which are extrapolated from a Gaussian smearing of 0.2 eV. Each energy had a search for lower electronic states. rev-vdW-DF2's also tested for a magnet, and the other methods have spin only where it found one. Wavenumbers are with the slab held still, so by the reduced mass the stretch of a bond to one of its atoms is too low, by up to about half where that atom is much the lighter. Reactants and products are each at their lowest found, and apart, from runs that aren't among those timed here. Atoms count as bonded within 1.22 times the sum of their covalent radii plus 0.1 Å, and hollows of different stacking aren't told apart.", "search": "The learned potential PET-MAD began 18 scans and 40 guesses with the bonds half made, and refined the lowest, which it also tried at 24 other places. Another learned potential climbed from 32 copies of the lowest tops. DFT tried 1 of the lowest paths, and a lower one may exist. Moves between sites and conformers are taken to be faster than the step. One calculator jumped between all these structures, which is the likely cause of any warning on its trajectory's energy.", "known_errors": ["Against 15 barriers of small molecules on Ru, Rh, Ir and NiAl, derived from measurements (three are those of functionals that match molecular beams, one of them RPBE), the mean absolute error was 0.41 eV (46% of the mean size) in rev-vdW-DF2, 0.50 (55%) in r²SCAN+rVV10, 0.35 (39%) in optB88-vdW and 0.16 (18%) in RPBE. On average rev-vdW-DF2 put the 7 from the gas 0.56 eV (77%) too low, the 5 splittings on the surface 0.29 eV (31%) too low and the 3 recombinations 0.28 eV (22%) too high. In rev-vdW-DF2, 29 differences between them of over 0.2 eV (0.87 on average) were 58% off, and 86% had the right sign. So rev-vdW-DF2 missed our pass mark (0.2 eV and 25%, with differences under 50% off and 85% right in sign). RPBE met it. Trends between faces are barely tested. No measured case had a halogen, a precursor or a large ligand, or was on Mo or a silicide.", "A random 162 steps were searched again on PET-MAD alone, about three times as hard and from another seed. In rev-vdW-DF2 its top was over 0.1 eV lower (about 14% of a typical barrier) in 24, and that much higher in 11. Only 10 of the lower ones were converged saddles that lead to the products, and those were at most 0.5 eV lower.", "As a test of the program alone, VASP made r²SCAN+rVV10 single points on the same structures for 1099 steps of smaller fragments without spin. Its barriers differed from our DFT code's by a mean 0.004 eV (0.6% of their mean size), and by at most 0.03."], "outcome": "The top is a saddle that was converged on DFT's forces, with a negative curvature along its mode. DFT relaxations from its two sides gave the structures before and after it. Those could stop at 0.05 eV/Å, so either may be a shelf and no true minimum.", "top_above_the_reactants_eV": {"rev-vdW-DF2": 0.03, "r²SCAN+rVV10": 0.02, "optB88-vdW": 0.03, "RPBE": 0.04, "range": "0.02 eV, of values near zero (0.01 eV without RPBE)"}, "reaction_energy_eV": {"rev-vdW-DF2": -0.76, "r²SCAN+rVV10": -0.81, "optB88-vdW": -0.8, "RPBE": -0.77, "range": "0.05 eV, 6% of their mean size (0.05 eV without RPBE)", "signs": "agree"}, "rates": {"about": "By transition-state theory, at kT/h over the highest in free energy of the top and the two sides, with no tunnelling, diffusion or count of equivalent paths. Where two fragments meet, a constant is per site, and is to be multiplied by both coverages. The adsorbate's atoms vibrate harmonically on a rigid slab, with imaginary modes and those under 50 cm⁻¹ raised to that, which understates the entropy of what is loosely bound.", "°C": [200, 300, 400], "forward": "In every method its free energy only falls, so it's at the theory's ceiling of kT/h, about 1e13 per s.", "backward": {"rev-vdW-DF2_zero_point_change_to_the_top_eV": -0.02, "rev-vdW-DF2_prefactor_over_the_top_at_300_°C_per_s": "8.9e+12", "log10_rate_constant_per_s": {"rev-vdW-DF2": [4.4, 5.9, 7.1], "r²SCAN+rVV10": [3.9, 5.5, 6.7], "optB88-vdW": [4.0, 5.6, 6.8], "RPBE": [4.2, 5.8, 7.0], "range": [0.5, 0.4, 0.4], "range_without_RPBE": [0.5, 0.4, 0.4]}}}, "in_rev-vdW-DF2": {"apart": {"CH2C(CH)CH2*": "C to 3 Ru; H to 1 Ru; C to 2 Ru; C to 1 Ru (×2)", "CH2C(C)CH2*": "C to 3 Ru; C to 2 Ru; C to 1 Ru (×2)", "H*": "H to 2 Ru"}, "along_the_path": {"before": {"eV_against_the_top_on_the_structures_mesh": -0.03, "parting_C1–H2_Å": 1.25, "bonded": "C to 3 Ru; H to 1 Ru; C to 2 Ru; C to 1 Ru (×2)"}, "top": {"eV_against_the_top_on_the_structures_mesh": 0.0, "parting_C1–H2_Å": 1.45, "bonded": "C to 3 Ru; H to 1 Ru; C to 2 Ru; C to 1 Ru (×2)"}, "after": {"eV_against_the_top_on_the_structures_mesh": -0.75, "parting_C1–H2_Å": 3.25, "bonded": "C to 3 Ru; H to 3 Ru; C to 2 Ru; C to 1 Ru (×2)"}}, "at_the_top": {"bonds_to_the_slab_Å": {"C1–Ru(s)": [2.07, 2.08, 2.08], "H2–Ru(s)": [1.69], "C3–Ru(s)": [2.46, 2.47], "C4–Ru(s)": [2.12], "C7–Ru(s)": [2.12]}, "own_bonds_Å": {"C1–C3": 1.48, "C3–C4": 1.46, "C4–H5": 1.1, "C4–H6": 1.1, "C3–C7": 1.46, "C7–H8": 1.1, "C7–H9": 1.1}, "bader_charge_e": -0.75, "bader_charges_e": {"C1": -0.46, "H2": -0.03, "C3": -0.07, "C4": -0.17, "H5": 0.03, "H6": 0.04, "C7": -0.17, "H8": 0.03, "H9": 0.04}, "work_function_eV": {"clean": 4.87, "with_it": 4.61}, "d_band_centre_of_the_bonded_atoms_when_clean_eV": -1.45, "largest_move_of_a_slab_atom_Å": 0.09, "wavenumbers_cm-1": "595i 135 249 250 349 371 404 414 499 543 611 642 676 853 872 913 968 996 1238 1245 1386 1394 1809 2976 2977 3057 3058", "structure_Å": "C1 0.00 0.00 0.03; H2 -1.20 -0.13 0.84; C3 0.99 0.11 1.13; C4 1.31 1.43 1.66; H5 1.93 1.45 2.56; H6 0.48 2.15 1.66; C7 1.58 -1.11 1.66; H8 2.20 -1.00 2.56; H9 0.93 -2.00 1.66; Ru(s) 0.47 -1.36 -1.47; Ru(s) 0.16 1.42 -1.47; Ru(s) -1.93 -0.21 -0.68; Ru(s) 2.76 -1.09 -0.10; Ru(s) 2.46 1.66 -0.10"}}, "run_times": ["a search for a fragment's poses with the learned potential PET-MAD (89 atoms): 407 s on 16 vCPUs (Intel Xeon).", "a search for a step's saddles with the learned potential PET-MAD (89 atoms): 711 s on 16 vCPUs (AMD EPYC).", "rev-vdW-DF2 search for a saddle and its ends in our DFT code, with the learned potential PET-MAD choosing the steps (89 atoms): 504 s on 16 vCPUs (AMD EPYC).", "rev-vdW-DF2 relaxation of a slab in our DFT code (80 atoms): 45 s on 16 vCPUs (AMD EPYC).", "rev-vdW-DF2 single point on a slab in our DFT code, with a search for lower electronic states, 3 runs (80 to 89 atoms): 29 to 407 s each on 16 vCPUs (AMD EPYC).", "r²SCAN+rVV10 single point on a slab in our DFT code, with a search for lower electronic states, 2 runs (80 to 89 atoms): 156 to 307 s each on 16 vCPUs (AMD EPYC, Intel Xeon).", "optB88-vdW single point on a slab in our DFT code, with a search for lower electronic states, 2 runs (80 to 89 atoms): 54 to 64 s each on 16 vCPUs (AMD EPYC).", "RPBE single point on a slab in our DFT code, with a search for lower electronic states, 2 runs (80 to 89 atoms): 37 to 170 s each on 16 vCPUs (AMD EPYC, Intel Xeon).", "searches for saddles and their ends with a learned potential, and not DFT (89 atoms): 21 s on one shared H100.", "rev-vdW-DF2 force constants of an adsorbate by finite differences in our DFT code, 2 runs (89 atoms): 588 to 1,343 s each on 16 vCPUs (AMD EPYC, Intel Xeon)."]}